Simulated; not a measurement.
{"title": "The residual resistivity of amorphous Ti30W45N25", "composition, at.%": {"Ti": 30.0, "W": 45.0, "N": 25.0}, "series": ["The residual resistivity of amorphous Ti–W–N with Ti:W about 2:3", "The residual resistivity of amorphous Ti–W–N with about 25 at.% N"], "method": "The Kubo–Greenwood formula, summed by our own script on the levels and velocities of plane-wave PAW DFT in VASP 6.6.1, in r²SCAN, PBEsol and LDA, all on structures that PBEsol relaxed at 520 eV on 2×2×2 k-points. Each method has one self-consistent run on each cell, on 8 other inequivalent k-points, at 400 eV, with a Gaussian smearing of 0.1 eV and the PBE PAW datasets N, Ti_pv and W. The runs have no spin, and no moments were tried. A periodic cell conducts perfectly by itself, so each one's conductivity, as a mean over directions, was summed with an added scattering rate η of 0.1 to 0.5 eV (a Lorentzian's half width), and fitted to 1/(ρ + aη) + cη. The result is the cells' mean ρ, and the extrapolation is our own. The atoms are at rest, so it leaves out phonons, as well as grain boundaries, surfaces, spin–orbit coupling and localisation beyond the cell.", "structures found by": "Three glasses of 140 atoms in a cube were quenched on the learned potential PET-MAD-XS, which has no spin, with every mass set to 40 u. Each random packing was held at 4200 K for 4 ps, cooled to 1260 K at a fixed volume, in 20 ps, and then further at zero pressure. The learned potential PET-MAD relaxed its atoms, and PBEsol then relaxed those and its volume. That is a far faster quench than any real one, and a deposited film may be less dense, differently ordered, partly crystalline or of several phases.", "our tests": "We haven't tested the size of the glass's cell, or the speed of its quench.", "lab check": "This method missed its lab check on glasses. r²SCAN (or PBEsol, for one with moments) was off by a factor of 1.5 on average, where our limit for passing is 1.35, against the measured resistivities of 14 amorphous alloys of transition metals with Si, Al or N. It was too low for 12 of them, and sevenfold too low for the richest in Si. It also put two of Ti with Si in the wrong order, among three pairs that differ only in composition. All were of two elements, only one had N, and none had Cu, Ru, Rh, Ir, B, C, O or two transition metals.", "doubts": ["Some of these results are doubtful; see the notes after them."], "results": {"r²SCAN": {"the residual resistivity, in µΩ·cm": 187, "the same from each cell alone, µΩ·cm": [188, 196, 178], "the same from η of 0.2 to 0.6 eV, µΩ·cm": 185, "states at the Fermi level, per eV and atom": 0.55}, "PBEsol": {"the residual resistivity, in µΩ·cm": 173, "the same from each cell alone, µΩ·cm": [173, 180, 165], "the same from η of 0.2 to 0.6 eV, µΩ·cm": 172, "states at the Fermi level, per eV and atom": 0.6}, "LDA": {"the residual resistivity, in µΩ·cm": 169, "the same from each cell alone, µΩ·cm": [169, 175, 162], "the same from η of 0.2 to 0.6 eV, µΩ·cm": 168, "states at the Fermi level, per eV and atom": 0.61}}, "the methods' range, as % of their mean": 10, "each element's rough share of the states at the Fermi level within the atoms' spheres, in r²SCAN, %": {"Ti": 39, "W": 57, "N": 3}, "the relaxed cells, in PBEsol": {"density, g/cm³": 12.5, "shortest and typical distance from an atom of the first element to the nearest of the second, Å": {"N–N": [2.48, 2.74], "N–Ti": [1.87, 2.01], "N–W": [1.92, 2.06], "Ti–Ti": [2.59, 2.76], "Ti–W": [2.49, 2.73], "W–W": [2.44, 2.59]}}, "the first cell": {"vectors, Å": [[12.308, 0.0, 0.0], [0.0, 12.308, 0.0], [0.0, 0.0, 12.308]], "atoms, Å": [["N", 0.73, 8.62, 3.44], ["N", 6.43, 10.09, 6.78], ["N", 10.81, 3.61, 6.13], ["N", 0.6, 5.08, 3.46], ["N", 11.15, 9.24, 5.23], ["N", 8.58, 1.1, 12.08], ["N", 5.43, 11.48, 10.02], ["N", 11.67, 3.59, 11.6], ["N", 11.29, 1.23, 7.18], ["N", 8.3, 3.34, 7.46], ["N", 7.89, 0.09, 6.41], ["N", 7.36, 2.33, 10.01], ["N", 9.33, 8.92, 7.54], ["N", 8.02, 8.54, 5.05], ["N", 8.48, 4.2, 11.64], ["N", 9.69, 6.25, 7.58], ["N", 8.2, 12.11, 9.11], ["N", 3.68, 7.34, 2.42], ["N", 10.63, 11.19, 8.67], ["N", 10.97, 1.12, 10.56], ["N", 1.67, 3.01, 10.48], ["N", 11.75, 11.38, 1.08], ["N", 10.77, 6.06, 5.18], ["N", 10.14, 3.84, 9.54], ["N", 9.89, 7.24, 10.97], ["N", 0.74, 2.31, 1.15], ["N", 5.28, 1.8, 11.56], ["N", 4.51, 5.55, 11.39], ["N", 0.96, 6.22, 0.65], ["N", 2.2, 9.89, 1.37], ["N", 10.11, 10.32, 11.18], ["N", 2.82, 10.49, 11.07], ["N", 9.69, 9.22, 1.62], ["N", 11.18, 2.46, 3.19], ["N", 7.34, 9.17, 9.15], ["Ti", 7.91, 7.07, 7.69], ["Ti", 9.1, 2.28, 2.87], ["Ti", 7.85, 2.18, 5.73], ["Ti", 6.63, 11.06, 8.43], ["Ti", 1.19, 8.19, 1.39], ["Ti", 4.24, 11.79, 11.62], ["Ti", 0.26, 2.83, 6.81], ["Ti", 11.94, 0.8, 2.14], ["Ti", 0.38, 1.71, 11.51], ["Ti", 7.19, 2.67, 12.04], ["Ti", 10.29, 5.13, 11.24], ["Ti", 2.18, 5.78, 2.3], ["Ti", 11.3, 9.55, 0.36], ["Ti", 4.66, 6.08, 3.82], ["Ti", 0.99, 3.02, 3.08], ["Ti", 9.0, 10.26, 9.46], ["Ti", 8.34, 10.1, 6.15], ["Ti", 1.29, 4.07, 0.06], ["Ti", 11.01, 8.66, 3.14], ["Ti", 8.14, 4.06, 9.48], ["Ti", 3.69, 9.17, 0.18], ["Ti", 10.32, 12.21, 11.98], ["Ti", 1.31, 11.24, 0.04], ["Ti", 10.14, 2.78, 7.85], ["Ti", 10.39, 7.58, 8.91], ["Ti", 9.92, 7.76, 5.87], ["Ti", 11.15, 4.27, 4.2], ["Ti", 2.33, 2.18, 8.55], ["Ti", 0.22, 6.83, 4.44], ["Ti", 9.16, 4.87, 6.16], ["Ti", 8.56, 10.03, 0.07], ["Ti", 5.88, 9.02, 5.24], ["Ti", 11.49, 5.54, 7.04], ["Ti", 6.88, 5.47, 11.72], ["Ti", 7.08, 0.34, 10.75], ["Ti", 9.84, 2.56, 11.28], ["Ti", 8.08, 8.95, 3.06], ["Ti", 12.25, 3.75, 9.62], ["Ti", 9.67, 0.0, 7.3], ["Ti", 7.42, 1.49, 8.19], ["Ti", 10.87, 1.63, 5.02], ["Ti", 0.73, 10.56, 2.61], ["W", 1.46, 10.18, 8.06], ["W", 3.22, 7.16, 8.66], ["W", 4.69, 6.31, 1.07], ["W", 7.97, 7.61, 10.46], ["W", 0.6, 7.84, 7.57], ["W", 4.05, 1.02, 3.97], ["W", 10.02, 11.14, 2.29], ["W", 3.93, 4.34, 7.46], ["W", 0.94, 9.74, 5.29], ["W", 3.7, 3.41, 2.69], ["W", 5.09, 6.58, 6.49], ["W", 5.12, 3.81, 4.93], ["W", 7.12, 6.46, 2.3], ["W", 7.21, 6.66, 5.02], ["W", 6.46, 1.73, 3.53], ["W", 3.04, 4.55, 10.05], ["W", 11.75, 10.01, 9.98], ["W", 6.19, 3.96, 2.0], ["W", 6.64, 8.12, 0.4], ["W", 6.24, 9.77, 10.8], ["W", 7.91, 0.25, 1.48], ["W", 9.32, 7.36, 0.76], ["W", 1.5, 0.15, 4.18], ["W", 4.56, 0.53, 8.78], ["W", 3.68, 10.6, 4.52], ["W", 4.82, 7.52, 10.7], ["W", 5.97, 11.96, 5.87], ["W", 1.98, 12.01, 9.77], ["W", 5.38, 2.86, 9.63], ["W", 4.49, 3.73, 0.02], ["W", 5.67, 8.53, 8.17], ["W", 3.57, 11.21, 2.04], ["W", 2.5, 2.25, 5.63], ["W", 1.73, 8.84, 10.48], ["W", 11.19, 3.33, 1.27], ["W", 9.59, 6.35, 3.51], ["W", 3.4, 9.13, 6.66], ["W", 2.51, 6.51, 11.7], ["W", 5.25, 1.16, 1.26], ["W", 5.77, 5.76, 9.1], ["W", 2.16, 4.66, 4.85], ["W", 0.68, 6.31, 9.63], ["W", 8.6, 12.31, 4.38], ["W", 0.56, 0.03, 6.52], ["W", 8.93, 4.6, 1.34], ["W", 7.74, 4.35, 3.99], ["W", 3.16, 1.78, 11.11], ["W", 11.9, 0.42, 9.03], ["W", 6.1, 10.77, 0.97], ["W", 11.61, 5.8, 1.78], ["W", 3.14, 12.03, 6.72], ["W", 3.9, 10.1, 9.28], ["W", 6.08, 11.35, 3.39], ["W", 6.6, 4.34, 7.09], ["W", 2.54, 6.88, 5.87], ["W", 11.17, 9.87, 7.22], ["W", 2.7, 8.31, 3.81], ["W", 2.49, 1.26, 1.41], ["W", 1.58, 4.98, 7.58], ["W", 10.99, 11.2, 4.69], ["W", 5.25, 8.77, 2.6], ["W", 11.85, 7.28, 11.61], ["W", 4.96, 2.0, 6.7]]}, "notes_on_the_results": {"doubts": ["Its elements have begun to part, on the scale of the whole cell, so the value may depend on the cell's size."]}, "run_times": ["melting and quenching, on the learned potential PET-MAD-XS, 3 runs (140 atoms): 716 to 833 s each on 4 vCPUs (Intel Xeon).", "relaxations with the learned potential PET-MAD, and not DFT, 3 runs (140 atoms): 18 to 28 s each on 4 vCPUs (AMD EPYC, Intel Xeon).", "PBEsol relaxation, in VASP, 6 runs (140 atoms): 263 to 3,040 s each on 32 vCPUs (AMD EPYC, Intel Xeon).", "r²SCAN single point with optical matrix elements, in VASP, 3 runs (140 atoms): 845 to 1,520 s each on 32 vCPUs (AMD EPYC).", "PBEsol single point with optical matrix elements, in VASP, 3 runs (140 atoms): 767 to 1,341 s each on 32 vCPUs (AMD EPYC).", "LDA single point with optical matrix elements, in VASP, 3 runs (140 atoms): 750 to 978 s each on 32 vCPUs (Intel Xeon)."]}